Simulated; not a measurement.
{"material": "amorphous Ga₂O₃", "defect": "Si in place of Ga", "method": "These results are calculated by density functional theory, in the hybrid HSE06 unless a key names another functional. The film is modelled by 6 periodic cells, with no surface, which were chosen from 8 for a low energy and a wide gap. First the learned potential PET-MAD-S 1.6 quenched them from the melt at about 50 K/ps, with springs to keep hot anions from pairing. r²SCAN then aged each by keeping whichever of over 100 local disturbances lowered it, and r²SCAN+rVV10 relaxed it to zero stress. Plain r²SCAN then relaxed its atoms once more. Each site is a random Ga atom of a cell. The film only relaxes about the defect, and isn't melted or annealed with it, so an impurity that was there during growth may be bonded otherwise. Our plane-wave PAW DFT code relaxed each charge at fixed volume and spin, first in r²SCAN (500 eV) from distorted starts and from the neighbouring charges' structures, and then in HSE06 (450 eV) from the best of those, at the k-point (¼, ¼, ¼), with Γ too for the band edges. Spin–orbit coupling and zero-point motion are left out. Charged cells have Kumagai and Oba's correction, and vertical levels that of Gake et al., both in our own code, with the film's dielectric constants from perturbation theory in r²SCAN, at Γ in one to three of its cells.", "known_error": "In our tests, mostly on vacancies, H and main-group guests in oxides and nitrides, a site's thermodynamic level in HSE06 moved by 0.05 eV in VASP at the same structures (root mean square), by 0.2 in a cell four times as large, and by 0.2 with 60% more starts, which moved a mean of six sites by 0.1. Most hardly moved, and a few by 1 eV or more. Those starts moved HSE06's vertical levels by 0.4 eV, and formation energies in both HSE06 and r²SCAN by 0.2, apart from two sites in Si₃N₄. Where we compared them, HSE06's gaps of such cells lay from about 1.5 eV under measured ones (SiO₂ and AlN) to about 1 over (Nb₂O₅), so whether a level near an edge is in a real film's gap isn't settled.", "check_against_measurements": "In HSE06, eleven vertical levels in amorphous oxides were 0.9 eV from measured absorption, photoemission and detrapping energies (root mean square), which misses our bar of 0.6, though an absorption also has the attraction that these leave out. The error in a change was 1.2 eV, against 2.1 for predicting none. HSE06's thermodynamic levels in two silicate glasses failed against redox potentials in melts: under 80% of pairs were in order, and changes were worse than predicting none. A melt compensates each charge and these cells don't, and the errors follow the defect's charge, by about 1 eV for each unit.", "definitions": "A level is the Fermi level at which two relaxed charges are equal in energy, whatever barrier lies between them. A vertical level keeps the atoms of its first charge, and has no attraction between electron and hole. Each method's edges are its own highest filled and lowest empty levels of the same cell with nothing added. They can be tail states, and they and the film's own traps can lie on the miscoordinated atoms that a fast quench leaves. U is the level at which a charge gains an electron less that at which it loses one. It is given only at sites where every carrier is on or beside the defect, and the spin on the Si changes in both steps with no bond between anions made or broken, so its mean needn't be the difference of the mean levels. A carrier counts as spread if under about half of it lies in a sphere of 15 atoms' volume. So small a cell can't hold a shallow, hydrogen-like state. A state with no unpaired electron is spin-restricted. Each method has its own state of each charge, which is the lowest that it found, except that one with a spread carrier has to be 0.7 eV lower to count, and one with a carrier trapped elsewhere 0.5 eV. Charges that weren't tried can be lower, as the film itself can trap further carriers. A bond is any contact within 0.45 Å of the covalent radii's sum that no third atom bridges at over 80°. Formation energies have the Fermi level at the method's own valence edge, and exchange atoms with Si and α-Ga. They leave out what the glass itself gained, where undoing the defect shows a gain. If the Si held all the change, its formal valence would be the charge plus 3. An atom's spin or share is that in its Voronoi cell.", "charges_tried": ["+1", "0", "−1"], "site": "3 of 6", "place_angstrom": [2.36, 1.11, 4.75], "bonds_of_the_Ga_that_was_there_in_r2scan": "O at 1.77, O at 1.86, O at 1.87, O at 1.87 Å", "the_host_cells_atoms_by_number_of_bonds_in_r2scan": {"Ga": {"4": 22, "5": 18, "6": 2}, "O": {"2": 3, "3": 56, "4": 4}}, "structure_before_relaxing_made_from_the_r2scan_host": {"lattice_angstrom": [[10.806, -0.07, -0.035], [-0.07, 10.583, -0.112], [-0.035, -0.112, 10.745]], "positions_angstrom": {"Ga1": [9.25, 9.66, 7.67], "Ga2": [9.23, 6.94, 7.1], "Ga3": [9.33, 4.71, 9.43], "Ga4": [7.07, 9.95, 10.01], "Ga5": [5.19, 6.93, 9.35], "Ga6": [2.98, 9.05, 2.95], "Ga7": [3.52, 6.32, 3.69], "Ga8": [4.7, 2.98, 5.58], "Ga9": [5.3, 7.41, 1.64], "Ga10": [4.58, 8.32, 5.96], "Ga11": [6.98, 2.64, 0.25], "Ga12": [6.96, 1.22, 7.16], "Ga13": [1.47, 4.55, 2.58], "Ga14": [0.19, 9.32, 2.29], "Ga15": [6.44, 6.15, 4.71], "Ga16": [2.56, 6.43, 0.53], "Ga17": [10.35, 1.29, 6.19], "Ga18": [8.07, 5.56, 0.99], "Ga19": [10.37, 1.89, 3.12], "Ga20": [6.03, 4.12, 8.46], "Ga21": [1.74, 10.31, -0.12], "Ga22": [2.32, 7.9, 8.3], "Ga23": [1.24, 3.4, 8.19], "Ga24": [3.61, 5.46, 6.91], "Ga25": [7.68, 8.98, 5.11], "Ga26": [8.5, 3.92, 6.48], "Ga27": [1.06, 5.81, 5.72], "Ga28": [9.66, 6.29, 3.71], "Ga29": [7.96, 0.65, 2.39], "Ga30": [4.7, 3.48, 2.39], "Ga31": [4.65, 10.1, 8.8], "Ga32": [5.39, 0.29, 4.36], "Ga33": [8.11, 8.37, 2.28], "Ga34": [7.47, 3.68, 3.42], "Ga35": [1.15, 9.05, 5.66], "Ga36": [2.24, 0.47, 7.78], "Ga37": [9.81, 0.41, 0.25], "Ga38": [1.0, 3.13, 0.18], "Ga39": [4.85, 0.37, 1.41], "Ga40": [10.54, 7.56, 10.1], "Ga41": [3.93, 2.06, 10.05], "O42": [7.3, 3.02, 7.6], "O43": [4.03, 2.16, 1.29], "O44": [7.8, 7.31, 4.15], "O45": [8.97, 5.25, 7.72], "O46": [2.43, 10.4, 5.97], "O47": [5.88, 9.41, 5.22], "O48": [7.6, 4.71, 5.08], "O49": [1.52, 7.55, 6.65], "O50": [6.42, -0.01, 8.35], "O51": [4.71, 4.01, 7.12], "O52": [0.65, 1.14, 10.65], "O53": [0.64, 2.98, 2.08], "O54": [6.47, 5.82, 8.82], "O55": [2.88, 5.59, 5.24], "O56": [3.67, 0.01, 10.57], "O57": [6.49, 3.72, 1.75], "O58": [2.41, 3.07, 9.69], "O59": [0.94, 1.73, 7.51], "O60": [1.57, 7.26, 9.98], "O61": [0.52, 1.32, 4.57], "O62": [8.13, 8.39, 6.76], "O63": [10.63, 9.95, 6.46], "O64": [3.3, 4.61, 2.74], "O65": [6.13, 0.89, 2.8], "O66": [9.85, 7.72, 2.46], "O67": [3.65, 0.28, 3.68], "O68": [5.66, 8.67, 9.78], "O69": [8.1, 9.8, 3.56], "O70": [9.49, 6.14, 10.61], "O71": [8.54, 1.73, 0.84], "O72": [4.73, 9.13, 1.98], "O73": [5.32, 6.62, 6.1], "O74": [4.41, 6.54, 0.26], "O75": [7.93, 4.1, 10.45], "O76": [6.15, 0.88, 0.12], "O77": [3.61, 6.48, 8.43], "O78": [10.01, 7.96, 8.4], "O79": [10.68, 3.52, 9.43], "O80": [7.88, 9.71, 0.99], "O81": [1.64, 4.89, 7.27], "O82": [8.57, 0.55, 6.6], "O83": [5.33, 6.34, 3.2], "O84": [2.98, 2.71, 5.21], "O85": [10.66, 9.24, 0.26], "O86": [1.43, 5.0, 0.78], "O87": [1.9, 9.82, 1.63], "O88": [10.09, 0.29, 2.22], "O89": [3.86, 1.15, 8.33], "O90": [1.13, 9.03, 3.87], "O91": [0.55, 5.44, 3.86], "O92": [7.11, 7.12, 1.27], "O93": [5.56, 3.56, 4.05], "O94": [5.72, 1.45, 5.79], "O95": [3.53, 8.1, 4.49], "O96": [8.68, 5.05, 2.66], "O97": [2.68, 7.2, 2.23], "O98": [8.57, 2.17, 3.53], "O99": [9.99, 3.09, 6.06], "O100": [3.92, 8.87, 7.59], "O101": [8.78, 10.36, 9.31], "O102": [1.69, 9.66, 8.81], "O103": [5.48, 3.07, 9.85], "O104": [10.1, 6.5, 5.55], "Si105": [2.36, 1.11, 4.75]}}, "gap_in_hse06_ev": 3.79, "gap_in_r2scan_ev": 2.62, "levels": [{"charges": "+1/0", "above_valence_edge_in_hse06_ev": null, "below_conduction_edge_in_hse06_ev": null, "notes_on_hse06": ["Here there is no value, as a carrier is spread over the cell at charge 0."]}, {"charges": "0/−1", "above_valence_edge_in_hse06_ev": null, "below_conduction_edge_in_hse06_ev": null, "notes_on_hse06": ["Here there is no value, as a carrier is spread over the cell at charge 0 and −1."]}], "states_in_hse06": [{"charge": "+1", "unpaired_electrons": 0, "lowest_of_the_charges_tried_at_fermi_levels": "throughout the gap", "formation_energy_in_r2scan_ev": -4.68, "correction_included_in_hse06_ev": 0.12, "bonds_of_the_added_Si": "O at 1.59, O at 1.65, O at 1.66, O at 1.66 Å", "unpaired_electrons_tried_in_either_method": [0], "starts": {"HSE06": 1, "r²SCAN": 6}, "largest_force_ev_per_angstrom": 0.032, "relaxed_positions_of_atoms_that_moved_over_0.15_angstrom": {"O46": [2.35, 10.53, 5.95], "O61": [0.8, 1.32, 4.54], "O67": [3.51, 0.35, 3.84], "O84": [3.02, 2.48, 5.3], "O99": [9.99, 3.05, 5.88]}}, {"charge": "0", "unpaired_electrons": 1, "carriers": "some spread over the cell", "bonds_of_the_added_Si": "O at 1.59, O at 1.65, O at 1.66, O at 1.66 Å", "atoms_with_most_spin": [{"atom": "Ga15", "spin": 0.03, "from_the_added_atom_angstrom": 6.4, "bonds": "O at 1.85, O at 1.88, O at 1.88, O at 1.89 Å"}], "unpaired_electrons_tried_in_either_method": [1], "starts": {"HSE06": 2, "r²SCAN": 11}, "largest_force_ev_per_angstrom": 0.029, "relaxed_positions_of_atoms_that_moved_over_0.15_angstrom": {"O61": [0.8, 1.31, 4.54], "O67": [3.51, 0.35, 3.84], "O84": [3.01, 2.47, 5.32], "O99": [10.0, 3.05, 5.88]}}, {"charge": "−1", "unpaired_electrons": 0, "carriers": "some spread over the cell", "bonds_of_the_added_Si": "O at 1.59, O at 1.65, O at 1.66, O at 1.66 Å", "unpaired_electrons_tried_in_either_method": [0, 2], "starts": {"HSE06": 1, "r²SCAN": 19}, "largest_force_ev_per_angstrom": 0.018, "relaxed_positions_of_atoms_that_moved_over_0.15_angstrom": {"O61": [0.81, 1.3, 4.54], "O67": [3.51, 0.36, 3.83], "O84": [3.01, 2.47, 5.33], "O99": [10.01, 3.05, 5.87]}}]}